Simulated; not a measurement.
{"formula": "AlAs", "space_group": "F-43m", "property": "the optical frequencies, with the atoms that move in each", "method": {"name": "lattice dynamics at Γ, starting from the crystal as relaxed in HSE06+D3", "program": "our DFT code", "run_in": "HSE06+D3", "as_run": ["Our DFT code calculated the vibrations at Γ by perturbation theory in HSE06+D3, for the relaxed crystal."], "in_general": "The harmonic frequencies at the zone centre of the primitive cell are calculated in the ground state's own method and magnetic order, for a metal or an insulator. They leave out the longitudinal shift, anharmonicity and the rest of the zone, so they can't show that a crystal is stable. Against 15 or more crystals' measurements, r²SCAN's and HSE06's highest frequency was typically 2 or 3% off, more if soft. Our DFT code gives the force constants, or VASP the forces on displaced atoms, from which our own scripts take them. The scripts impose the crystal's symmetry and the acoustic sum rule, and find the modes."}, "notes": ["Our DFT code calculated the vibrations at Γ by perturbation theory in HSE06+D3, for the relaxed crystal."], "values": {"lowest_optical_vibration_at_Γ_in_cm⁻¹": 376, "highest_vibration_at_Γ_without_the_longitudinal_shift_in_cm⁻¹": 376}, "structure": {"cell": {"a": 5.616}, "sites": [["Al", "4a", 0, 0, 0], ["As", "4c", 0.25, 0.25, 0.25]], "relaxed_in": "HSE06+D3", "starting_structure": "a measured one from the Crystallography Open Database"}, "notes_on_the_results": {"notes": ["Optical vibrations at Γ in cm⁻¹: 376 (×3). Its kinetic energy is 74% Al and 26% As. In a polar crystal these are the transverse frequencies.", "Each element's frequency in cm⁻¹, if one of its atoms moved in every primitive cell, all in step, with the other atoms held, as a root mean square over sites and directions: Al 323 and As 194. That leaves out the forces between an atom and its own copies, the nearest 4.0 Å away, so an atom that moved alone could be far faster. The root mean square of all the frequencies at Γ, with the three acoustic ones as zero, is 266 cm⁻¹."]}, "run_times": {"this_calculation": ["Our DFT code, HSE06+D3 DFPT Γ-point phonons with their ground state (2 atoms, 7×7×7 k-mesh): 27 s on 16 vCPUs (Intel Xeon)."]}}